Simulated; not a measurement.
{"formula": "SrPd2SnAs", "space_group": "P4/nmm", "property": "relaxed structure and formation energy", "method": {"name": "r²SCAN", "program": "dft", "known_error": "On compounds other than oxides and halides in our tests, it missed measured formation enthalpies by 0.06 eV per atom and volumes by 1.6% on average. Its competing phases and elements may have used any of our builds. Put on one zero, their energies agreed within 0.13 meV per atom in nine of ten, but about one magnetic run in fifty ended in another state."}, "notes": ["A learned potential took the relaxation's first steps, and DFT finished it. No distortion of lower symmetry was looked for, except any that an order of spins or orbitals brings, so the crystal may be unstable against one.", "The values with spin–orbit coupling rest on a further run, with no atom moved. All the others leave it out.", "The hull is built from a list of measured and predicted phases of these elements, in the same method. Most of those were relaxed by a learned potential and then loosely by DFT, which in a few left the potential's cell as it was.", "In our tests the cohesive energies of 22 transition metals missed by 0.4 eV per atom on average, and a compound carries its elements' errors in proportion.", "The states at the Fermi level are averaged over about 0.1 eV.", "A label such as Pd1 counts that element's sites, in the structure's order.", "Our list of phases has no other structure of this formula, so none was compared.", "r²SCAN puts grey tin, the reference for Sn, about 0.1 eV per atom too far below white tin, the metal (against the real difference in Mehl et al., arXiv:2010.07168). So a metal's formation energy can be about 0.1 eV too high for each Sn atom, as our fit to measured intermetallics also finds, with a wide scatter. That changes its energy above the hull only where elemental Sn is a competing phase."], "structure": {"origin_choice": 2, "cell": {"a": 4.668, "c": 10.055}, "sites": [["Sr", "2c", 0.25, 0.25, 0.2666], ["Pd", "2a", 0.75, 0.25, 0], ["Pd", "2c", 0.25, 0.25, 0.6045], ["Sn", "2c", 0.25, 0.25, 0.8729], ["As", "2b", 0.75, 0.25, 0.5]], "relaxed_in": "r²SCAN", "before_relaxation": {"source": "a calculated one from the Open Quantum Materials Database", "space_group": "P4/nmm", "origin_choice": 2, "cell": {"a": 4.663, "c": 10.208}, "sites": [["Sr", "2c", 0.25, 0.25, 0.2658], ["Pd", "2a", 0.75, 0.25, 0], ["Pd", "2c", 0.25, 0.25, 0.6063], ["Sn", "2c", 0.25, 0.25, 0.871], ["As", "2b", 0.75, 0.25, 0.5]]}}, "values": {"formation_energy_eV_per_atom": -0.78, "energy_above_hull_meV_per_atom": 70, "cohesive_energy_eV_per_atom": 4.01, "band_gap_eV": 0.0, "states_at_fermi_level_per_eV_per_atom": 0.47, "unenhanced_sommerfeld_coefficient_mJ_per_K2_per_mol_of_atoms": 1.11, "density_g_per_cm3": 7.49, "volume_Å3_per_atom": 21.91, "magnetic_order": "none", "formation_energy_with_spin_orbit_eV_per_atom": -0.777, "band_gap_with_spin_orbit_eV": 0.0, "states_at_fermi_level_with_spin_orbit_per_eV_per_atom": 0.47, "dimensions_of_bonding": 3, "is_polar": false, "nearest_neighbours_Å": {"Pd–As": 2.56, "Pd–Sn": 2.66, "Sr–As": 3.31}, "neighbours": {"Sr": "4 As at 3.31 Å, 9 Pd (1 at 3.40 and 8 at 3.55 Å) and 4 Sn at 3.59 Å [1 more Sn at 3.96 Å]", "Pd1": "4 Sn at 2.66 Å [tetrahedron, angles 103 to 123°]", "Pd2": "4 As at 2.56 Å and 1 Sn at 2.70 Å [PdAs₄, all to one side, with angles of 80 and 132°]", "Sn": "5 Pd (4 at 2.66 and 1 at 2.70 Å) and 4 Sr at 3.59 Å [1 more Sr at 3.96 Å]", "As": "4 Pd at 2.56 Å and 4 Sr at 3.31 Å [distorted AsPd₄Sr₄ triangular dodecahedron]"}, "shortest_distances_of_other_pairs_Å": {"Pd–Pd": 3.3}, "lowest_mixture_of_other_formulas": [{"formula": "SrPdAs", "space_group": "I4_1md", "share_of_atoms": 0.6, "formation_energy_eV_per_atom": -1.082, "structure_is_from": "OQMD"}, {"formula": "PdSn", "space_group": "Pnma", "share_of_atoms": 0.4, "formation_energy_eV_per_atom": -0.503, "structure_is_from": "the Materials Project"}], "energy_above_that_mixture_meV_per_atom": 70}, "notes_on_the_results": {"notes": ["Through its 4 As, Sr shares a face with 1 Pd, edges with 4 Sr and 4 Pd, and corners with 4 Sr (Sr–As–Sr 90°) and 4 Pd. Through its 4 As, Pd2 shares a face with 1 Sr, edges with 4 Sr and 4 Pd, and corners with 4 Sr and 4 Pd (Pd–As–Pd 132°). That count leaves out Sn.", "The formation energy is relative to fcc Sr (ferromagnetic in r²SCAN, unlike the real metal; the moments lower that metal by about 8 meV per Sr atom), fcc Pd (ferromagnetic in r²SCAN, unlike the real metal; the moments lower that metal by about 10 meV per Pd atom), grey Sn and black As (not its usual form).", "No lower state came from starting with parallel spins."]}, "run_times": {"relaxation_and_ground_state": ["The learned potential PET-MAD, first guess at the structure, which DFT may not use (10 atoms): 10 s on 4 vCPUs (Intel Xeon).", "r²SCAN single point, 5 runs (10 atoms): from 4 s (144 k-points, light settings) to 16 s (144 k-points, spin-polarised, light settings) on 4 vCPUs, summing to 53 s.", "r²SCAN relaxation (10 atoms, 192 k-points, 4 steps): 10 s on 16 vCPUs (Intel Xeon).", "r²SCAN single point with band energies (10 atoms, 196 k-points, bands at 121 k-points): 14 s on 16 vCPUs (Intel Xeon).", "r²SCAN single point with density of states (10 atoms, 72 k-points, 576-point k-mesh for the density of states): 21 s on 4 vCPUs (Intel Xeon).", "r²SCAN+SOC single point with density of states (10 atoms, 72 k-points, 576-point k-mesh for the density of states): 21 s on 16 vCPUs (Intel Xeon).", "Together these used 18 vCPU-minutes."]}}